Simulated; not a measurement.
{"material": "amorphous In₅₆Sn₄₄ oxide", "family": "amorphous oxide semiconductors", "design": {"base": "In", "second": "Sn", "second_percent": 44, "third": null, "third_percent": 0, "fourth": null, "fourth_percent": 0}, "nominal_atomic_percent": {"In": 20.59, "O": 63.24, "Sn": 16.18}, "method": "One cell of this glass, which learned potentials quenched from the melt and DFT then relaxed. One cell's values scatter about the glass's. Springs kept the hot anions from pairing. So fast a quench leaves more disorder than a real glass has, and the composition may really crystallise or unmix. VASP then calculated the cells in r²SCAN+rVV10 at one k-point, without spin. A cell counts as relaxed if no force is over 0.15 eV/Å. A learned potential proposes how the ions follow a strain or a field, and directions in which it slides are pinned. That can leave one cell's modulus a fifth too high. The moduli are Voigt's averages, an upper bound. Neighbours are counted within 1.32 times the cation's usual distance to its three nearest anions, and their means are over the cations. The mean bond length averages each kind of bond's median. The formation energy is from the elements' crystals and molecules, whose runs had their own cutoff and k-meshes, with no correction. The electrons' responses are plain r²SCAN's. ε∞ is from our DFT code, by perturbation theory on a 3×3×3 mesh, with the cells as VASP had relaxed them. The ions' part of κ is VASP's, with Born charges from a finite field at one k-point. The spectrum is VASP's, of independent electrons on a 3×3×3 mesh, with the empty bands raised by HSE06's shift. Tauc's line is fitted where α is 30,000 to 200,000 per cm, and no gap is given where it ends well below the cells' lowest transitions. The index is at 633 nm, from our DFT code's ε∞, with that spectrum's dispersion.", "check_against_measurements": {"summary": "Against measurements on dense films and bulk glasses of oxides and oxynitrides, this method's mean error, and its root-mean-square error in a change, were: density 1% low and 5% (45 cases); Young's modulus 18% low and 21% (29 cases); index 1% high and 3% (34 cases); dielectric constant κ 3% low and 37% (76 cases); Tauc gap 13% low and 23% (31 cases, and 1 with no value). Over amorphous materials of all sorts, they were 1% high and 2% for 50 bond lengths, and 1% high and 13% for 53 coordination numbers. No formation energy or thermal conductivity was compared. Those cases had ε∞ from VASP's finite field at one k-point, so the index and κ with our DFT code's ε∞ haven't been compared with measurements.", "properties": {"density": {"bar": "met", "least_change_taken_as_resolved": "12%"}, "Young's modulus": {"bar": "missed, with an error in a change of 21% (23% among films), against a bar of 11% and 64% for predicting no change", "least_change_taken_as_resolved": "26%"}, "refractive index": {"bar": "missed, with an error in a change of 4.1% among films, against a bar of 3.5% and 19% for predicting no change", "least_change_taken_as_resolved": "7%"}, "dielectric constant κ": {"bar": "missed, with an error in a change of 37% (45% among films), against a bar of 15% and 90% for predicting no change", "least_change_taken_as_resolved": "57%"}, "mean bond length": {"bar": "missed, with an error in a change of 2.7% among films, against a bar of 2% and 22% for predicting no change", "least_change_taken_as_resolved": "4%"}, "mean coordination number": {"bar": "missed, with an error in a change of 13% (15% among films), against a bar of 10% and 69% for predicting no change", "least_change_taken_as_resolved": "17%"}}}, "atoms_in_the_cell": {"In": 20, "O": 62, "Sn": 16}, "density_g_per_cm3": 6.938, "youngs_modulus_gpa": 140.996, "mean_coordination": 5.972, "mean_bond_length_angstrom": 2.131, "formation_energy_ev_per_atom": -1.812, "static_dielectric_constant": 15.094, "refractive_index": 2.174, "bulk_modulus_gpa": 113.554, "shear_modulus_gpa": 54.521, "electronic_dielectric_constant": 4.454, "hse06_gap_between_levels_at_gamma_ev": 2.14, "failures": [], "structure_from_the_learned_potential": {"cubic_cell_side_angstrom": 10.77, "positions_angstrom": {"In": [[7.858, 7.331, 9.306], [9.657, 2.889, 5.42], [7.975, 5.987, 6.285], [10.487, 0.416, 3.365], [5.18, 8.521, 8.074], [9.789, 4.313, 8.496], [4.261, 6.083, 5.344], [10.145, 6.01, 0.712], [1.564, 9.028, 1.102], [2.198, 4.375, 10.505], [2.172, 6.474, 3.007], [9.929, 8.081, 3.515], [1.936, 2.446, 7.721], [4.742, 3.723, 2.769], [7.427, 3.968, 0.428], [0.231, 3.547, 2.782], [7.904, 1.047, 8.476], [8.981, 9.639, 0.389], [4.739, 0.679, 6.429], [1.991, 8.529, 5.955]], "O": [[9.413, 9.908, 4.879], [6.621, 9.915, 3.994], [8.229, 7.531, 4.763], [8.311, 3.877, 6.711], [2.369, 5.222, 4.71], [3.57, 2.681, 0.289], [8.557, 10.028, 7.462], [1.096, 0.517, 8.064], [3.132, 2.362, 3.024], [8.782, 6.913, 2.148], [3.468, 3.83, 8.541], [1.201, 4.864, 1.559], [0.648, 2.094, 4.324], [8.528, 5.475, 10.014], [3.34, 8.09, 1.833], [6.259, 1.053, 9.975], [3.538, 5.948, 10.245], [4.866, 4.161, 4.793], [4.24, 6.847, 7.298], [10.234, 9.644, 2.019], [0.784, 3.018, 9.568], [0.485, 3.793, 6.908], [3.138, 1.991, 6.038], [1.127, 10.452, 5.314], [9.547, 0.443, 9.98], [5.815, 4.068, 9.853], [8.625, 2.841, 9.545], [3.352, 9.51, 7.251], [4.43, 9.478, 9.811], [1.725, 8.476, 9.752], [9.84, 6.136, 7.324], [6.374, 5.51, 1.567], [8.878, 1.777, 3.63], [9.778, 7.903, 10.066], [7.228, 7.668, 7.306], [0.58, 1.814, 1.554], [10.266, 4.666, 4.412], [2.002, 0.037, 0.051], [3.617, 1.124, 8.517], [5.618, 7.245, 4.08], [0.626, 7.299, 4.702], [6.03, 5.086, 7.065], [6.278, 1.733, 4.925], [9.45, 3.735, 1.187], [1.896, 10.668, 2.769], [7.302, 9.233, 10.019], [1.728, 6.618, 7.187], [6.024, 2.139, 7.535], [6.035, 9.948, 6.839], [4.595, 0.054, 1.806], [7.491, 0.026, 1.499], [0.289, 8.76, 7.262], [7.412, 4.903, 4.52], [0.624, 7.367, 1.907], [3.282, 7.88, 4.465], [5.786, 6.943, 9.69], [9.515, 1.557, 6.962], [5.862, 8.369, 1.606], [4.032, 10.554, 4.577], [0.529, 5.615, 9.699], [6.395, 2.691, 2.036], [3.873, 5.5, 2.201]], "Sn": [[7.03, 1.068, 3.165], [2.576, 10.178, 8.983], [4.697, 9.038, 3.339], [7.613, 9.268, 5.774], [4.78, 5.441, 8.649], [4.866, 2.385, 9.382], [0.719, 5.547, 5.827], [7.186, 6.393, 3.21], [10.183, 2.147, 10.731], [6.396, 3.473, 5.923], [0.484, 7.337, 8.637], [4.769, 6.78, 0.862], [2.44, 1.029, 4.465], [2.832, 1.18, 1.431], [5.862, 10.136, 0.357], [10.422, 10.562, 6.795]]}}, "structure_relaxed_by_dft": {"cubic_cell_side_angstrom": 10.748, "positions_angstrom": {"In": [[7.856, 7.313, 9.255], [9.619, 2.881, 5.407], [7.958, 5.971, 6.249], [10.464, 0.418, 3.356], [5.185, 8.523, 8.069], [9.75, 4.294, 8.479], [4.24, 6.067, 5.337], [10.123, 5.995, 0.706], [1.56, 9.014, 1.097], [2.2, 4.369, 10.48], [2.174, 6.453, 2.984], [9.915, 8.067, 3.5], [1.921, 2.453, 7.709], [4.734, 3.712, 2.771], [7.415, 3.955, 0.422], [0.244, 3.549, 2.78], [7.879, 1.001, 8.468], [8.962, 9.596, 0.389], [4.719, 0.676, 6.429], [2.005, 8.514, 5.942]], "O": [[9.389, 9.892, 4.866], [6.6, 9.891, 4.002], [8.218, 7.512, 4.741], [8.284, 3.871, 6.706], [2.347, 5.193, 4.688], [3.574, 2.681, 0.296], [8.57, 9.96, 7.465], [1.09, 0.525, 8.048], [3.126, 2.357, 3.024], [8.763, 6.909, 2.124], [3.45, 3.836, 8.52], [1.218, 4.858, 1.559], [0.638, 2.1, 4.322], [8.507, 5.459, 9.984], [3.347, 8.083, 1.81], [6.243, 1.054, 9.965], [3.524, 5.957, 10.221], [4.836, 4.142, 4.799], [4.23, 6.86, 7.278], [10.221, 9.628, 2.01], [0.783, 3.0, 9.556], [0.46, 3.784, 6.89], [3.123, 1.995, 6.035], [1.124, 10.431, 5.299], [9.542, 0.416, 9.96], [5.798, 4.076, 9.83], [8.594, 2.812, 9.533], [3.365, 9.509, 7.235], [4.414, 9.46, 9.807], [1.727, 8.455, 9.738], [9.807, 6.141, 7.318], [6.375, 5.511, 1.538], [8.847, 1.766, 3.625], [9.765, 7.876, 10.052], [7.197, 7.651, 7.261], [0.587, 1.811, 1.557], [10.219, 4.669, 4.399], [1.991, 0.05, 0.047], [3.603, 1.127, 8.513], [5.611, 7.229, 4.079], [0.616, 7.292, 4.704], [6.011, 5.082, 7.054], [6.254, 1.727, 4.915], [9.438, 3.73, 1.193], [1.9, 10.636, 2.765], [7.284, 9.218, 9.972], [1.736, 6.58, 7.173], [6.003, 2.142, 7.528], [6.062, 9.972, 6.862], [4.596, 0.057, 1.819], [7.491, 0.02, 1.497], [0.33, 8.752, 7.267], [7.385, 4.874, 4.487], [0.622, 7.349, 1.898], [3.271, 7.86, 4.438], [5.787, 6.936, 9.666], [9.463, 1.543, 6.95], [5.873, 8.355, 1.606], [4.015, 10.526, 4.584], [0.53, 5.588, 9.678], [6.384, 2.684, 2.027], [3.885, 5.493, 2.197]], "Sn": [[7.002, 1.062, 3.156], [2.565, 10.16, 8.965], [4.689, 9.025, 3.333], [7.602, 9.247, 5.768], [4.76, 5.447, 8.627], [4.859, 2.39, 9.361], [0.704, 5.537, 5.808], [7.17, 6.38, 3.19], [10.162, 2.126, 10.709], [6.37, 3.463, 5.921], [0.493, 7.311, 8.621], [4.774, 6.773, 0.85], [2.432, 1.033, 4.459], [2.827, 1.18, 1.43], [5.855, 10.114, 0.358], [10.407, 10.541, 6.781]]}}, "run_times": ["melt and quench on the learned potential PET-MAD-S 1.6, 3 runs (98 atoms): 7,139 to 14,833 s each on 4 vCPUs (Intel Xeon).", "r²SCAN response to a field in our DFT code, 4 runs (98 to 103 atoms): 30 to 37 s each on one H100."]}